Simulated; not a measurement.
{"formula": "Ca2YMg2", "space_group": "Cmmm", "property": "magnetic moments under pressure", "method": {"name": "r²SCAN, from cells of slightly less and more volume with the shape and atoms relaxed, at 0 K", "program": "dft", "known_error": "In our tests of r²SCAN on three strongly magnetic metals, the net moment's fall with pressure was within 12% of the measured one in two of them, but three times too small in YFe₂, and in 29 crystals whose d ln m/d ln V was 1 or more, another meta-GGA found no magnetic order in half, and typically differed by a factor of two in the rest."}, "notes": ["The remaining notes are on the crystal's structure and ground state.", "r²SCAN can give a metal moments that are too large, or that the real one lacks, and can choose the wrong order."], "caution": "Some of these results are doubtful; see the notes after them.", "values": {"log_moment_slope_with_log_volume": -0.89, "hydrostatic_bulk_modulus_GPa": 24.8}, "structure": {"cell": {"a": 3.949, "b": 22.303, "c": 3.726}, "sites": [["Ca", "4i", 0, 0.1762, 0], ["Y", "2a", 0, 0, 0], ["Mg", "4j", 0, 0.4168, 0.5]], "relaxed_in": "r²SCAN", "starting_structure": "a calculated one from the Alexandria database"}, "ground_state": {"method": "r²SCAN", "program": "dft", "energy_above_hull_meV_per_atom": 66, "magnetic_order": "ferromagnetic", "kind_of_order_is_decided_in_this_method": false}, "notes_on_the_results": {"notes": ["With 2% less and more volume (steps of 0.02 in ln V), and the shape and atoms relaxed, in the same magnetic order, the pressure changes by +0.51 and −0.48 GPa, which is a bulk modulus of 24.8 GPa. Each 1% of volume changes a by 0.26%, b by 0.31% and c by 0.43%.", "The integral of the spin density's size, which is 0.11 μB per atom, changes by +1.75% when squeezed and by −1.81% when stretched, so d ln m/d ln V is −0.89. The net moment changes by +0.012 and −0.015 μB per formula unit.", "Its elastic constants didn't settle whether the structure is mechanically stable, and these results are for it with its symmetry kept.", "The remaining notes are on the crystal's structure and ground state.", "The magnetic order is undecided, since the lowest states are too close to rank with confidence."]}, "run_times": {"this_property": ["r²SCAN relaxation in a fixed cell, 8 runs (5 atoms, 640 k-points, spin-polarised): from 10 s (1 step) to 42 s (3 steps) on 16 vCPUs, summing to 2.8 min."]}}